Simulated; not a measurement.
{"formula": "K4Ru2OCl10", "space_group": "I4/mmm", "property": "Mössbauer parameters", "of": {"nucleus": "99Ru"}, "method": {"name": "r²SCAN+rVV10", "program": "dft", "known_error": "In our tests its isomer shifts missed 11 measured ones by 0.06 mm/s on average, of a range of 1.9."}, "notes": ["The parameters are for atoms at rest. Velocities are for the γ ray of 89.4 keV. The coupling is eQVzz, for the excited level's tabulated quadrupole moment Q of +231 mb (Stone, IAEA, INDC(NDS)-0833, 2021).", "The isomer shift is against Ru metal, from the density at the nucleus by a straight line that is fitted to the measured shifts of 11 sites. Four of those are complex ions, which we calculated in salts of our own choice. We haven't compared this nucleus's calculated couplings with measured ones."], "caution": "The crystal's structure or ground state is in some doubt; see the notes after the results.", "structure": {"cell": {"a": 7.055, "c": 16.827}, "sites": [["K", "4c", 0, 0.5, 0], ["K", "4d", 0, 0.5, 0.25], ["Ru", "4e", 0, 0, 0.1059], ["O", "2a", 0, 0, 0], ["Cl", "4e", 0, 0, 0.2436], ["Cl", "16m", 0.2381, 0.2381, 0.114]], "relaxed_in": "r²SCAN+rVV10", "starting_structure": "a calculated one from the Materials Project"}, "values": {"sites": {"Ru": {"isomer_shift_mm_per_s": -0.34, "quadrupole_coupling_mm_per_s": 0.6, "Vzz_1e21_V_per_m2": 7.78, "asymmetry": 0, "Vzz_axis": "along c (towards a neighbouring O)"}}}, "ground_state": {"method": "r²SCAN+rVV10", "program": "dft", "energy_above_hull_meV_per_atom": 0, "magnetic_order": "none"}, "notes_on_the_results": {"notes": ["By Löwdin's projections, Ru's d orbitals hold 6.59 electrons, and dxy + dx²−y² − (dxz + dyz)/2 − dz² is +0.65, with z along the axis of Vzz. These counts move charge from anions to cations, so they compare only between sites with like neighbours, and to about 0.03 electron. A positive imbalance makes Vzz more positive, but uneven p orbitals, which aren't counted, often outweigh it.", "The remaining notes are on the crystal's structure and ground state.", "At its size, the gap in r²SCAN+rVV10 is typically 20 to 40% too narrow, by our tests, and can be under half the real one."]}, "run_times": {"this_property": ["r²SCAN+rVV10 single point with electric field gradients (17 atoms, 147 k-points): 7 s on 16 vCPUs (AMD EPYC).", "r²SCAN+rVV10 single point (17 atoms, 147 k-points): 13 s on 16 vCPUs (AMD EPYC).", "Together these used 5.3 vCPU-minutes."]}}